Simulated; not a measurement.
{"formula": "La3WN5", "space_group": "I4/mcm", "property": "Seebeck coefficient against doping and temperature", "of": {"carriers": "holes"}, "method": {"name": "Boltzmann equation at a constant relaxation time, on HSE06's bands with spin–orbit coupling, as our own script fitted them to its levels and r²SCAN's", "program": "The DFT code and BoltzTraP2 26.3.1", "known_error": "In our only tests with gaps over 1 eV in r²SCAN, on three oxides and TiCoSb, whose gaps reach 2.2 eV, it fell short of all 14 measured coefficients, typically by a third."}, "notes": ["BoltzTraP2 interpolated the bands from 243 k-points that symmetry leaves distinct, and misses further points near the edges by about 1 meV.", "Each mass is that of one parabolic band with as many holes and the same conductivity or Seebeck coefficient.", "The values without an axis are for grains of all orientations side by side.", "While one sign of carrier conducts, the coefficient depends on how the relaxation time changes with energy, and not on its length. The second set of values has scattering in proportion to the density of states, which in doped crystals missed measurements by more, nearly always falling short, and sometimes had the wrong sign.", "Doping only moves the Fermi level in the static crystal's bands, which is crude at 10²¹ per cm³. Phonon drag and polarons are left out, and whether the crystal can be so doped or so heated isn't calculated."], "caution": "Some of these results are doubtful; see the notes after them.", "structure": {"cell": {"a": 6.953, "c": 11.781}, "sites": [["La", "4a", 0, 0, 0.25], ["La", "8h", 0.1793, 0.6793, 0], ["W", "4b", 0, 0.5, 0.25], ["N", "4c", 0, 0, 0], ["N", "16l", 0.1493, 0.6493, 0.3462]], "relaxed_in": "r²SCAN", "starting_structure": "a calculated one from the Open Quantum Materials Database"}, "values": {"net_doping_per_cm3": [1e+18, 1e+19, 1e+20, 1e+21], "seebeck_coefficient_microvolt_per_K": {"300 K": [653, 455, 266, 99], "600 K": [742, 544, 346, 155], "900 K": [779, 582, 384, 187]}, "seebeck_coefficient_with_scattering_by_density_of_states_microvolt_per_K": {"300 K": [548, 354, 189, 77], "600 K": [686, 488, 297, 131], "900 K": [743, 545, 349, 164]}, "seebeck_coefficient_by_axis_microvolt_per_K": {"a": {"300 K": [653, 456, 266, 98], "600 K": [740, 541, 344, 153], "900 K": [776, 579, 380, 184]}, "c": {"300 K": [651, 454, 267, 115], "600 K": [761, 562, 366, 178], "900 K": [805, 609, 411, 215]}}, "conductivity_over_relaxation_time_1e18_per_ohm_m_s": {"300 K": [0.025, 0.25, 2.6, 29], "600 K": [0.028, 0.28, 2.8, 29], "900 K": [0.028, 0.28, 2.8, 28]}, "conductivity_over_relaxation_time_by_axis_1e18_per_ohm_m_s": {"a": {"300 K": [0.034, 0.35, 3.5, 39], "600 K": [0.037, 0.37, 3.8, 39], "900 K": [0.037, 0.37, 3.7, 37]}, "c": {"300 K": [0.0067, 0.067, 0.68, 8.1], "600 K": [0.0079, 0.08, 0.81, 9.0], "900 K": [0.0089, 0.089, 0.9, 9.6]}}, "undoped_seebeck_coefficient_microvolt_per_K": {"900 K": 239}, "undoped_seebeck_coefficient_with_scattering_by_density_of_states_microvolt_per_K": {"900 K": 167}, "undoped_seebeck_coefficient_by_axis_microvolt_per_K": {"a": {"900 K": 371}, "c": {"900 K": -327}}, "undoped_conductivity_over_relaxation_time_1e18_per_ohm_m_s": {"900 K": 0.0012}, "undoped_conductivity_over_relaxation_time_by_axis_1e18_per_ohm_m_s": {"a": {"900 K": 0.0014}, "c": {"900 K": 0.00066}}, "undoped_carriers_of_each_sign_per_cm3": {"900 K": 2.5e+16}, "fermi_level_below_the_valence_band_top_eV": {"300 K": [-0.11, -0.05, 0.01, 0.12], "600 K": [-0.29, -0.18, -0.05, 0.1], "900 K": [-0.5, -0.32, -0.14, 0.07]}, "conductivity_mass_in_electron_masses": {"300 K": [1.1, 1.1, 1.1, 0.98], "600 K": [1.0, 1.0, 1.0, 0.98], "900 K": [1.0, 1.0, 1.0, 1.0]}, "seebeck_mass_in_electron_masses": {"300 K": [3.4, 3.5, 3.6, 3.6], "600 K": [3.4, 3.4, 3.4, 3.2], "900 K": [3.1, 3.1, 3.1, 2.9]}, "highest_power_factor_over_relaxation_time_1e10_W_per_m_K2_s": {"300 K": 30, "600 K": 69, "900 K": 98}, "doping_at_that_power_factor_per_cm3": {"300 K": 7e+20, "600 K": 1e+21, "900 K": 1e+21}, "seebeck_coefficient_at_that_power_factor_microvolt_per_K": {"300 K": 127, "600 K": 155, "900 K": 187}, "gap_of_these_bands_eV": 1.57}, "ground_state": {"method": "r²SCAN", "program": "dft", "energy_above_hull_meV_per_atom": 26, "magnetic_order": "none"}, "notes_on_the_results": {"notes": ["The bands are r²SCAN's, corrected by a fit to HSE06's own levels at 35 k-points. Near the edges the fit misses a point that is left out of it by about 5 meV, on average.", "The bands have a gap of 1.57 eV, against a gap of 1.04 eV in r²SCAN with spin–orbit coupling. HSE06 places f bands only roughly, so these results would be unreliable if the narrow f bands of La lay near a band edge, which this calculation doesn't tell.", "Within 0.3 eV of their top, the valence bands have maxima at the zone-boundary point k = (0, 0, 1) (one valley), at the zone-boundary point k = (0, 0, 1) (one valley, 0.06 eV lower) and at the zone-boundary point k = (0, 0, 1) (one valley, 0.14 eV lower). Here k is in the reciprocal axes of the conventional cell. Valleys with a barrier of under 15 meV between them count as one.", "The undoped values hang on the gap, and the coefficient above all on the assumption that electrons and holes have the same relaxation time. At 900 K they hold only for a perfect crystal, since a real one's defects can outnumber so few carriers. At 300 and 600 K the gap is too wide for the sums to give them.", "The highest power factor is sought among the dopings of 10¹⁷ to 10²¹ per cm³ that give the coefficient the carriers' own sign, and leave the Fermi level within 0.5 eV of the gap. At 600 and 900 K it is still rising at one of those limits.", "The remaining notes are on the crystal's structure and ground state.", "The crystal lies 26 meV per atom above another structure of this formula, one from our own calculations in space group P6_3mc.", "At its size, the gap in r²SCAN is typically 20 to 40% too narrow, by our tests, and can be under half the real one."]}, "run_times": {"this_property": ["r²SCAN+SOC single point with band energies, 7 runs (18 atoms, 32 k-points): from 10 s (bands at 5 k-points) to 47 s (bands at 54 k-points) on 16 vCPUs (AMD EPYC), summing to 3.3 min.", "Gaussian-process model of a hybrid's correction to the bands, 3 runs: 1 to 2 s each on 4 vCPUs (AMD EPYC), summing to 5 s.", "HSE06+SOC single point with band energies, 2 runs (18 atoms, 16 k-points, light settings): 2.2 min (bands at 18 k-points) and 2.4 min (bands at 12 k-points) on 16 vCPUs (AMD EPYC).", "BoltzTraP2, band interpolation and Boltzmann transport (18 atoms, 8 bands, 243 irreducible k-points): 4 s on 4 vCPUs (AMD EPYC).", "BoltzTraP2, band interpolation and search for valleys (18 atoms, 8 bands, 243 irreducible k-points): 2 s on 4 vCPUs (AMD EPYC).", "Together these used 2.1 vCPU-hours."]}}